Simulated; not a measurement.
{"formula": "MgZn4O5", "space_group": "P3m1", "property": "point defect", "of": {"defect": "Mg on Zn's site", "site": ["Zn", "1a", 0, 0, 0.3981]}, "method": {"name": "r²SCAN supercell at one k-point, searched from several starting structures in PBEsol, corrected for its size, and set against HSE06's band edges", "program": "VASP 6.6.1, with our DFT code for the band edges and the permittivity, and pydefect 0.10.1 for the correction"}, "notes": ["An electron that might trap itself beside it wasn't sought. Only the nearest neighbours are listed, so longer bonds may be left out.", "The remaining notes are on the crystal's structure and ground state.", "The gap of an oxide of Zn, Cd, In or tetravalent Sn in r²SCAN is often half the real one."], "caution": "Some of these results are doubtful; see the notes after them.", "structure": {"cell": {"a": 3.245, "c": 25.895}, "sites": [["Mg", "1a", 0, 0, 0], ["Mg", "1a", 0, 0, 0.1993], ["Zn", "1a", 0, 0, 0.3981], ["Zn", "1a", 0, 0, 0.5985], ["Zn", "1a", 0, 0, 0.799], ["Zn", "1b", "1/3", "2/3", 0.0984], ["Zn", "1b", "1/3", "2/3", 0.2978], ["Zn", "1b", "1/3", "2/3", 0.4983], ["Zn", "1b", "1/3", "2/3", 0.6988], ["Zn", "1b", "1/3", "2/3", 0.8992], ["O", "1a", 0, 0, 0.1229], ["O", "1a", 0, 0, 0.3215], ["O", "1a", 0, 0, 0.522], ["O", "1a", 0, 0, 0.7224], ["O", "1a", 0, 0, 0.9235], ["O", "1b", "1/3", "2/3", 0.0221], ["O", "1b", "1/3", "2/3", 0.2214], ["O", "1b", "1/3", "2/3", 0.4218], ["O", "1b", "1/3", "2/3", 0.6222], ["O", "1b", "1/3", "2/3", 0.8227]], "relaxed_in": "r²SCAN", "starting_structure": "a calculated one from the Materials Project"}, "values": {"stable_charges": null, "transition_levels": null, "formation_energy_with_fermi_level_at_valence_band_top_eV": null, "formation_energy_with_fermi_level_in_mid_gap_eV": null}, "ground_state": {"method": "r²SCAN", "program": "our DFT code", "energy_above_hull_meV_per_atom": 22, "magnetic_order": "none"}, "notes_on_the_results": {"notes": ["Charges from +2 to −2 were calculated, in a supercell of 180 atoms whose images lie 9.7 Å apart. There, at one mean-value k-point, away from Γ, VASP relaxed 19 defect structures with PBEsol, and then, with r²SCAN, the best at each charge that the defect held. A relaxation stops, often at its first step in the second functional, once it is predicted to gain under 4 meV more in the first or 8 meV in the second, and that gain is counted. One that runs out of steps may have up to 50 meV left. The size correction (after Kumagai and Oba) uses a static permittivity of 8.1 to 8.7 by axis. Of three sites it is on the one that is lowest at a charge of 0, by 0.03 and 0.03 eV in PBEsol. Its other charges were started only there, and on another site its levels may differ. Of the eight sites that Zn has, only three were calculated.", "The band edges are HSE06's, by our DFT code, 2.7 eV apart. Aligned by the mean electrostatic potential, HSE06's valence-band top lies 0.92 eV below r²SCAN's, and its conduction-band bottom 0.35 eV above r²SCAN's, whose gap is 1.45 eV with the supercell's settings. Unless it is said below, a deep level stays put while those edges move, so its depth changes by that edge's shift.", "The defect's levels aren't settled, since at a charge of +2 a run didn't finish or didn't settle.", "The study goes on without counting those runs of the defect, so none of the numbers below is settled. The states that are counted give no level in the gap.", "At a charge of 0, it has 4 O at 1.97 Å, where Zn had 4 O at 1.97 Å.", "Formation energy, not settled: 0.09 eV with the Fermi level in mid-gap (0.09 eV at the valence-band top and 0.09 eV at the conduction-band bottom), under the conditions of growth that favour the defect most, with chemical potentials, counted from the elements at 0 K, of −4.85 eV for Mg and −2.17 eV for Zn, in equilibrium with solid MgO from the Materials Project and solid ZnO from the Materials Project. These energies put the crystal 22 meV per atom above its competing phases of other formulas, which is within the functional's error, so it is taken as level with them, which narrows the chemical potentials' range or fixes them.", "At a charge of +2 at least one starting structure didn't settle, or rearranged the whole cell, and is left out."], "on_the_method": {"known_error": "This sort of defect wasn't checked systematically, but donors' levels deeper than 0.1 eV were 0.4 eV from measured ones on average, and anion vacancies' 0.6 eV; formation energies were 0.5 eV off for Schottky and Frenkel pairs, nearly all in halides, and a like calculation of neutral oxygen vacancies was 0.8 eV off."}}, "run_times": {"this_property": ["Our DFT code, r²SCAN single point (20 atoms, 49 k-points): 9 s on 4 vCPUs (AMD EPYC).", "Our DFT code, HSE06 single point (20 atoms, 144 k-points): 2.2 min on 16 vCPUs (AMD EPYC).", "Our DFT code, r²SCAN single point with band energies (20 atoms, 144 k-points, bands at 4 k-points): 19 s on 4 vCPUs (AMD EPYC).", "Our DFT code, r²SCAN DFPT Γ-point phonons, permittivity and Born charges with their ground state (20 atoms, 144 k-points, further k-points of its own for the field's response): 92 s on 16 vCPUs (AMD EPYC).", "pydefect, finite-size charge corrections, 14 runs: 2 to 7 s each on 4 vCPUs, summing to 51 s.", "Its runs, timed or not, include those on the perfect crystal, and any on an element, but not those behind its hull of competing phases."]}}